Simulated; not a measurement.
{"series": "Loss of acac from Co(acac)Z (Z neutral) as a radical, in the gas", "what_changes": "the ligand Z, which stays", "about": "These values are gathered from the members' own records, and the series may have further members that aren't given here. A pair of members is compared in the methods that have both. The methods disagree on it if two put it in opposite orders, each by more than any stated margin, and it's otherwise too close to tell if one is within that margin. Signs are counted likewise. A percentage is null where the mean size is within the margin. Agreement between methods doesn't show that they're right.", "quantities": [{"quantity": "the reaction's enthalpy at 298 K, in kJ/mol", "methods_and_checks": ["Single points, in Gaussian bases, on PBE0-D3(BJ) structures, with shared vibrational and spin–orbit terms. CCSD(T) is in a triple-zeta basis, with MP2's correction to quadruple zeta. A member may never have been made. The check that follows covers only the members that are marked as within it. On 30 measured transition metals' bond enthalpies (nearly all to F, Cl or methyl, and none of them to Zr or Hf), ωB97M-V is off by a mean of 18 kJ/mol (4.8%), and passes the marks that were set beforehand."], "members": [{"member": "Co(acac)(cod) (Z = cod, 1,5-cyclooctadiene)", "note": "The reaction energy by ωB97M(2) lies 39 kJ/mol outside the range of ωB97M-V, PBE0-D3(BJ) and r²SCAN-D4. Either side may be wrong, as where one determinant describes a species badly. The methods disagree on the spin of Co(acac)(cod): the singlet is lower in r²SCAN-D4 and ωB97M(2). Every value is for the triplet. In ωB97M-V, Co(cod) is a mixture of spins (⟨S²⟩ is 1.05, against 0.75 for a pure doublet), and its energy isn't corrected for that.", "ωB97M-V": 425.8, "PBE0-D3(BJ)": 412.3, "r²SCAN-D4": 411.8, "ωB97M(2)": 372.5}, {"member": "Co(acac)(C4H6) (Z = C4H6, butadiene)", "note": "In ωB97M-V, Co(acac)(C4H6) is a mixture of spins (⟨S²⟩ is 2.16, against 2.00 for a pure triplet), and its energy isn't corrected for that. The methods disagree on the spin of Co(acac)(C4H6): the singlet is lower in ωB97M(2). Every value is for the triplet. The methods disagree on the spin of Co(C4H6): the broken-symmetry doublet (a mixture of spins, with ⟨S²⟩ = 1.08 in ωB97M-V) is lower in ωB97M(2). Every value is for the quartet. CCSD(T) is unsure for Co(C4H6), whose T1 diagnostic is 0.067. ", "ωB97M-V": 431.4, "PBE0-D3(BJ)": 414.7, "r²SCAN-D4": 436.9, "ωB97M(2)": 456.1, "CCSD(T)": 451.7}], "agreement": {"margin": 4.0, "all methods": {"on_each_member's_sign": {"agree": 2, "disagree": 0}, "on_each_pair's_order": {"agree": 0, "disagree": 0, "too_close_to_tell": 1}}, "PBE0-D3(BJ) against ωB97M-V": {"on_each_member's_sign": {"agree": 2, "disagree": 0}, "on_each_pair's_order": {"agree": 0, "disagree": 0, "too_close_to_tell": 1}, "mean_difference": -15.1, "mean_absolute_difference_as_percent_of_the_mean_size": 3.5, "mean_absolute_difference_in_changes_between_members_as_percent_of_their_mean_size": 57.1}, "r²SCAN-D4 against ωB97M-V": {"on_each_member's_sign": {"agree": 2, "disagree": 0}, "on_each_pair's_order": {"agree": 1, "disagree": 0}, "mean_difference": -4.25, "mean_absolute_difference_as_percent_of_the_mean_size": 2.3, "mean_absolute_difference_in_changes_between_members_as_percent_of_their_mean_size": 348.2}, "ωB97M(2) against ωB97M-V": {"on_each_member's_sign": {"agree": 2, "disagree": 0}, "on_each_pair's_order": {"agree": 1, "disagree": 0}, "mean_difference": -14.3, "mean_absolute_difference_as_percent_of_the_mean_size": 9.1, "mean_absolute_difference_in_changes_between_members_as_percent_of_their_mean_size": 1392.9}}}]}